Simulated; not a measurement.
{"formula": "Cr2MnPd9", "space_group": "P4/mmm", "property": "electric field gradients and quadrupole couplings", "method": {"name": "r²SCAN", "program": "our DFT code", "known_error": "In our tests on 74 crystals, none a known magnet or with a U, 83 quadrupole couplings lay typically 10% from the measured ones, but small ones can be far off, and in four salts with nearly degenerate d orbitals Fe's Mössbauer splittings were mostly 1.6 to 3 times too large."}, "notes": ["The gradients are for atoms at rest. Vzz is the tensor's principal value of largest size. A coupling is the size of eQVzz/h, for the isotope's tabulated quadrupole moment Q (Stone, IAEA, INDC(NDS)-0833, 2021). A site's number counts its element's sites in the structure's order.", "The gradients are those of the magnetic state, whose order, uneven filling of the orbitals or slight distortion can give a site a gradient or an asymmetry that the structure's symmetry forbids. Where it makes a site's atoms differ, the largest is given. An NQR line leaves out the hyperfine field of that order, which would split it.", "The remaining notes are on the crystal's structure and ground state.", "r²SCAN puts the magnetic metals Cr, Fe and Co too low in energy beside many of their compounds, so one that has been made can seem unstable, most of all where that element is among its competing phases.", "r²SCAN can give a metal moments that are too large, or that the real one lacks, and can choose the wrong order."], "caution": "Some of these results are doubtful; see the notes after them.", "structure": {"cell": {"a": 3.894, "c": 11.694}, "sites": [["Cr", "2g", 0, 0, 0.3345], ["Mn", "1a", 0, 0, 0], ["Pd", "1c", 0.5, 0.5, 0], ["Pd", "2e", 0, 0.5, 0.5], ["Pd", "2h", 0.5, 0.5, 0.334], ["Pd", "4i", 0, 0.5, 0.1677]], "relaxed_in": "r²SCAN", "starting_structure": "a calculated one from the Alexandria database"}, "values": {"sites": {"Cr": {"Vzz_1e21_V_per_m2": 0.36, "asymmetry": 0.0, "isotope": "53Cr", "quadrupole_coupling_size_MHz": 1.3, "highest_NQR_line_MHz": 0.648}, "Mn": {"Vzz_1e21_V_per_m2": 0.12, "asymmetry": 0.0, "Vzz_axis": "along c", "isotope": "55Mn", "quadrupole_coupling_size_MHz": 0.964, "highest_NQR_line_MHz": 0.289}, "Pd1": {"Vzz_1e21_V_per_m2": -3.59, "asymmetry": 0.0, "isotope": "105Pd", "quadrupole_coupling_size_MHz": 57.4, "highest_NQR_line_MHz": 17.2}, "Pd2": {"Vzz_1e21_V_per_m2": -3.79, "asymmetry": 0.05, "isotope": "105Pd", "quadrupole_coupling_size_MHz": 60.6, "highest_NQR_line_MHz": 18.2}, "Pd3": {"Vzz_1e21_V_per_m2": -3.98, "asymmetry": 0.0, "isotope": "105Pd", "quadrupole_coupling_size_MHz": 63.5, "highest_NQR_line_MHz": 19.0}, "Pd4": {"Vzz_1e21_V_per_m2": -3.9, "asymmetry": 0.05, "isotope": "105Pd", "quadrupole_coupling_size_MHz": 62.3, "highest_NQR_line_MHz": 18.7}}}, "ground_state": {"method": "r²SCAN", "program": "our DFT code", "energy_above_hull_meV_per_atom": 8, "magnetic_order": "antiferromagnetic"}, "notes_on_the_results": {"notes": ["By Löwdin's projections, Mn's d orbitals hold 5.38 electrons, and dxy + dx²−y² − (dxz + dyz)/2 − dz² is 0.00, with z along the axis of Vzz. These counts move charge from anions to cations, so they compare only between sites with like neighbours, and to about 0.03 electron. A positive imbalance makes Vzz more positive, but uneven p orbitals, which aren't counted, often outweigh it.", "The gradient at Pd1, Pd2, Pd3 and Pd4 is what is left of large parts that cancel. In our repeats of gradients over 0.3 × 10²¹ V/m² that passed our other checks, our DFT code's and VASP's sizes differed by over a quarter at 3 of 36 sites of Pd and 12 of 55 of Pt.", "At Cr, Pd1, Pd2, Pd3 and Pd4, a coarser mesh of k-points may change the gradient by up to a quarter, or by 0.04 × 10²¹ V/m² where it is small."]}, "run_times": {"this_property": ["Our DFT code, r²SCAN single point with electric field gradients, 2 runs (24 atoms, spin-polarised): 49 s (243 k-points) and 98 s (512 k-points) on 16 vCPUs (AMD EPYC).", "Our DFT code, r²SCAN single point (24 atoms, 243 k-points, spin-polarised): 59 s on 16 vCPUs (AMD EPYC).", "Together these used 55 vCPU-minutes."]}}